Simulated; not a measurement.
{"formula": "Cr2VI6", "space_group": "C2/m", "property": "Bader charges", "method": {"name": "r²SCAN+U+rVV10 (U = 1 eV on Cr and 1 eV on V), with Bader's analysis of the density", "program": "our DFT code", "known_error": "In our tests on over 100 crystals, our DFT code's and VASP's mean charges of an element differed by 0.01 e in the median, and by about 0.3 e at most, in perchlorates, where our DFT code's match a calculation with all the electrons."}, "notes": ["Sites are numbered by element in the order of the structure's list, and are given only where an element's atoms differ by 0.05 e or more.", "A Bader charge is not an oxidation state: in a salt it's usually smaller, and in an alloy it also counts how the atoms share the space.", "Our own script averages the atoms' charges, and gives any maximum of the density on a bond between two like atoms of a non-metal or metalloid to those atoms.", "The values leave out spin–orbit coupling.", "The remaining notes are on the crystal's structure and ground state.", "In our tests on five chlorides and bromides, the gap in r²SCAN with a U was up to 1.5 eV too narrow.", "r²SCAN+U+rVV10 can choose the wrong magnetic order, or give one to a crystal that really has none."], "caution": "The crystal's structure or ground state is in some doubt; see the notes after the results.", "structure": {"cell": {"a": 18.813, "b": 4.008, "c": 8.172, "beta": 103.06}, "sites": [["Cr", "4i", 0.3384, 0, 0.6594], ["V", "2a", 0, 0, 0], ["I", "4i", 0.1588, 0, 0.0993], ["I", "4i", 0.1655, 0, 0.5774], ["I", "4i", 0.5054, 0, 0.7584]], "relaxed_in": "r²SCAN+U+rVV10 (U = 1 eV on Cr and 1 eV on V)", "starting_structure": "a calculated one from the Alexandria database"}, "values": {"mean_charges_e": {"Cr": 1.12, "V": 1.22, "I": -0.58}, "charges_of_unlike_sites_e": {"I1": -0.55, "I2": -0.55, "I3": -0.62}, "mean_basin_volumes_Å3": {"Cr": 13.8, "V": 13.2, "I": 43.1}}, "ground_state": {"method": "r²SCAN+U+rVV10", "program": "our DFT code", "energy_above_hull_meV_per_atom": 15, "magnetic_order": "ferromagnetic", "kind_of_order_is_decided_in_this_method": false}, "notes_on_the_results": {"notes": ["The remaining notes are on the crystal's structure and ground state.", "The magnetic order is undecided, since the lowest states are too close to rank with confidence.", "The gap depends on the order: in r²SCAN+U+rVV10 and on the same k-points, another state, with opposed spins and no net moment, has a gap that is 0.18 eV wider."]}, "run_times": {"this_property": ["Our DFT code, r²SCAN+U+rVV10 single point with Bader charges (9 atoms, 240 k-points, spin-polarised): 59 s on 16 vCPUs (Intel Xeon)."]}}